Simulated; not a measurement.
{"formula": "TiNb2Au", "space_group": "P4/mmm", "property": "plasma frequency and Fermi velocity", "method": {"name": "r²SCAN", "program": "The DFT code and BoltzTraP2 26.3.1", "known_error": "In our tests on 28 metals, its plasma frequencies missed the measured ones by 13% in the median and were mostly too high, most of all in the magnets Fe and FeSn, at 1.7 and 2.6 times the measured."}, "notes": ["BoltzTraP2 interpolated the bands from 671 irreducible k-points. The sums over the Fermi surface are at 300 K, without spin–orbit coupling. The plasma frequency is Drude's, unscreened. All electrons are taken to have one mean free path λ, which isn't calculated. Correlations that make electrons heavier are left out."], "caution": "The crystal's structure or ground state is in some doubt; see the notes after the results.", "values": {"plasma_frequency_eV": 5.13, "rms_fermi_velocity_1e5_m_per_s": 4.09, "resistivity_times_mean_free_path_1e-16_ohm_m2": 8.42, "lowest_plasma_frequency_eV": 4.07, "highest_plasma_frequency_eV": 5.58, "resistivity_times_mean_free_path_along_best_axis_1e-16_ohm_m2": 7.3, "resistivity_times_mean_free_path_along_worst_axis_1e-16_ohm_m2": 12.2}, "structure": {"cell": {"a": 3.904, "c": 4.539}, "sites": [["Ti", "1a", 0, 0, 0], ["Nb", "2e", 0, 0.5, 0.5], ["Au", "1c", 0.5, 0.5, 0]], "relaxed_in": "r²SCAN", "starting_structure": "a calculated one from the Alexandria database"}, "ground_state": {"method": "r²SCAN", "program": "dft", "energy_above_hull_meV_per_atom": 100, "magnetic_order": "none"}, "notes_on_the_results": {"notes": ["The plasma frequency is 5.58 eV in the ab plane and 4.07 along c, with a root mean square of 5.13. On their own k-mesh, these sums have 1.04 states per eV and atom at the Fermi level.", "The resistivity times λ is 7.30 × 10⁻¹⁶ Ω m² in the ab plane and 12.2 along c, with a harmonic mean of 8.42.", "The remaining notes are on the crystal's structure and ground state.", "Another structure of this formula, one from our own calculations in space group Ama2, lies 99 meV per atom below the crystal."]}, "run_times": {"this_property": ["r²SCAN single point with band energies, 5 runs (4 atoms, 588 k-points): from 9 s (bands at 108 k-points) to 18 s (bands at 671 k-points) on 4 vCPUs (Intel Xeon), summing to 62 s.", "BoltzTraP2, band interpolation and Boltzmann transport, 3 runs (4 atoms, 6 bands): from 7 s (108 irreducible k-points) to 9 s (671 irreducible k-points) on 4 vCPUs (AMD EPYC), summing to 23 s.", "Together these used 5.7 vCPU-minutes."]}}